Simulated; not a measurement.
{"formula": "V6SnSb", "space_group": "Pm-3", "property": "relaxed structure and formation energy", "method": {"name": "r²SCAN", "program": "dft", "known_error": "On alloys and other crystals with few anions or none in our tests, it missed measured formation enthalpies by 0.05 eV per atom and volumes by 1.5% on average. Its competing phases and elements may have used one too. Put on one zero, their energies agreed within 0.13 meV per atom in nine of ten, but about one magnetic run in fifty ended in another state."}, "notes": ["A learned potential took the relaxation's first steps, and DFT finished it. No distortion of lower symmetry was looked for, except any that an order of spins or orbitals brings, so the crystal may be unstable against one.", "The values with spin–orbit coupling rest on a further run, with no atom moved. All the others leave it out.", "The hull is built from a list of measured and predicted phases of these elements, in the same method. Most of those were relaxed by a learned potential and then loosely by DFT, which in a few left the potential's cell as it was.", "In our tests the cohesive energies of 22 transition metals missed by 0.4 eV per atom on average, and a compound carries its elements' errors in proportion.", "The states at the Fermi level are averaged over about 0.1 eV.", "The formation energy is relative to bcc V, grey Sn and rhombohedral Sb.", "Our list of phases has no other structure of this formula, so none was compared.", "r²SCAN puts grey tin, the reference for Sn, about 0.1 eV per atom too far below white tin, the metal (against the real difference in Mehl et al., arXiv:2010.07168). So a metal's formation energy can be about 0.1 eV too high for each Sn atom, as our fit to measured intermetallics also finds, with a wide scatter. That changes its energy above the hull only where elemental Sn is a competing phase."], "values": {"formation_energy_eV_per_atom": -0.196, "energy_above_hull_meV_per_atom": 16, "cohesive_energy_eV_per_atom": 4.43, "band_gap_eV": 0.0, "states_at_fermi_level_per_eV_per_atom": 0.87, "unenhanced_sommerfeld_coefficient_mJ_per_K2_per_mol_of_atoms": 2.04, "density_g_per_cm3": 7.61, "volume_Å3_per_atom": 14.89, "magnetic_order": "none", "formation_energy_with_spin_orbit_eV_per_atom": -0.196, "band_gap_with_spin_orbit_eV": 0.0, "states_at_fermi_level_with_spin_orbit_per_eV_per_atom": 0.87, "dimensions_of_bonding": 3, "is_polar": false, "nearest_neighbours_Å": {"V–V": 2.43, "V–Sb": 2.74, "V–Sn": 2.76}, "neighbours": {"V": "10 V (1 at 2.43, 1 at 2.49 and 8 at 3.01 Å), 2 Sb at 2.74 Å and 2 Sn at 2.76 Å", "Sn": "12 V at 2.76 Å [icosahedron]", "Sb": "12 V at 2.74 Å [icosahedron]"}, "lowest_mixture_of_other_formulas": [{"formula": "V3Sb", "space_group": "Pm-3n", "share_of_atoms": 0.5, "formation_energy_eV_per_atom": -0.278, "structure_is_from": "the Materials Project"}, {"formula": "V3Sn", "space_group": "Pm-3n", "share_of_atoms": 0.5, "formation_energy_eV_per_atom": -0.147, "structure_is_from": "the Materials Project"}], "energy_above_that_mixture_meV_per_atom": 16}, "structure": {"cell": {"a": 4.92}, "sites": [["V", "6f", 0.2534, 0, 0.5], ["Sn", "1a", 0, 0, 0], ["Sb", "1b", 0.5, 0.5, 0.5]], "relaxed_in": "r²SCAN", "before_relaxation": {"source": "a calculated one from the Open Quantum Materials Database", "space_group": "Pm-3", "cell": {"a": 4.931}, "sites": [["V", "6f", 0.2568, 0, 0.5], ["Sn", "1a", 0, 0, 0], ["Sb", "1b", 0.5, 0.5, 0.5]]}}, "notes_on_the_results": {"notes": ["The relaxed crystal is itself among the listed phases, one from OQMD.", "No state is clearly lower than this one, of those found from ten collinear starts."]}, "run_times": {"relaxation_and_ground_state": ["The learned potential PET-OMat, first guess at the structure, which DFT may not use (8 atoms): 7 s on 4 vCPUs (AMD EPYC).", "r²SCAN single point, 12 runs: from 4 s (8 atoms, 5×5×5 k-mesh, spin-polarised) to 2.9 min (16 atoms, 432 k-points, spin-polarised) on 4 vCPUs, summing to 7.4 min.", "r²SCAN single point, 4 runs (spin-polarised, light settings): from 9 s (16 atoms, 6×6×6 k-mesh) to 30 s (8 atoms, 432 k-points) on 16 vCPUs (AMD EPYC), summing to 72 s.", "r²SCAN relaxation (8 atoms, 432 k-points, 5 steps): 14 s on 4 vCPUs (Intel Xeon Platinum 8488C).", "r²SCAN single point with band energies (8 atoms, 432 k-points, bands at 121 k-points): 9 s on 4 vCPUs (AMD EPYC).", "r²SCAN single point with density of states (8 atoms, 250 k-points, 2,000-point k-mesh for the density of states): 9 s on 4 vCPUs (Intel Xeon 6975P-C).", "r²SCAN+SOC single point with density of states (8 atoms, 250 k-points, 2,000-point k-mesh for the density of states): 24 s on 4 vCPUs (Intel Xeon 6975P-C).", "Together these used 53 vCPU-minutes."]}}